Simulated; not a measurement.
{"formula": "MgAgIn", "space_group": "P-62m", "property": "electric field gradients and quadrupole couplings", "method": {"name": "r²SCAN", "program": "dft", "known_error": "In our tests on 74 crystals, 83 quadrupole couplings of various elements lay typically 10% from the measured ones, and within 25% four times in five, though small ones can be far off."}, "notes": ["The gradients are for atoms at rest. Vzz is the tensor's principal value of largest size. A coupling is the size of eQVzz/h, for the isotope's tabulated quadrupole moment Q (Stone, IAEA, INDC(NDS)-0833, 2021). A site's number counts its element's sites in the structure's order.", "Spin–orbit coupling is left out, which can move the gradients at and beside In. In our tests it moved some heavy elements' by next to nothing, and Bi's in Bi₂Se₃ by over half."], "caution": "Some of these results are doubtful; see the notes after them.", "structure": {"cell": {"a": 7.973, "c": 3.321}, "sites": [["Mg", "3f", 0.2868, 0, 0], ["Ag", "1b", 0, 0, 0.5], ["Ag", "2c", "1/3", "2/3", 0], ["In", "3g", 0.6285, 0, 0.5]], "relaxed_in": "r²SCAN", "starting_structure": "a calculated one from the Alexandria database"}, "values": {"sites": {"Mg": {"Vzz_1e21_V_per_m2": -0.42, "asymmetry": 0.83, "isotope": "25Mg", "quadrupole_coupling_size_MHz": 2.03, "highest_NQR_line_MHz": 0.552}, "Ag1": {"Vzz_1e21_V_per_m2": 3.93, "asymmetry": 0.0}, "Ag2": {"Vzz_1e21_V_per_m2": 1.56, "asymmetry": 0.0}, "In": {"Vzz_1e21_V_per_m2": 6.05, "asymmetry": 0.43, "Vzz_axis": "along c", "isotope": "115In", "quadrupole_coupling_size_MHz": 113, "highest_NQR_line_MHz": 18.5}}}, "ground_state": {"method": "r²SCAN", "program": "dft", "energy_above_hull_meV_per_atom": 35, "magnetic_order": "none"}, "notes_on_the_results": {"notes": ["By Löwdin's projections, In's p orbital along the axis of Vzz holds 0.81 electrons, and the two across it 1.05 each on average. These counts move charge from anions to cations, so they compare only between sites with like neighbours, and to about 0.03 electron. In our tests such counts followed large changes of a gradient, but not always those of about 10%.", "At Mg, Ag1 and Ag2, a coarser mesh of k-points may change the gradient by up to a quarter, or by 0.04 × 10²¹ V/m² where it is small.", "Where the asymmetry is near 1, Vzz's sign and axis say little.", "The remaining notes are on the crystal's structure and ground state.", "The crystal lies 35 meV per atom above another structure of this formula, one from Alexandria in space group P-62m too but with its atoms arranged differently."]}, "run_times": {"this_property": ["r²SCAN single point with electric field gradients (9 atoms, 3,025 k-points): 25 s on 16 vCPUs (AMD EPYC).", "r²SCAN single point with electric field gradients (9 atoms, 1,216 k-points): 36 s on 4 vCPUs (AMD EPYC).", "r²SCAN single point (9 atoms, 735 k-points): 33 s on 4 vCPUs (AMD EPYC).", "Together these used 11 vCPU-minutes."]}}